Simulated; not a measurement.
{"formula": "Li4NiSi2O7", "space_group": "P1", "property": "refractive index and optical absorption", "method": {"name": "r²SCAN+U by independent particles, moved to HSE06's gap, without excitons, local fields, phonons or spin–orbit coupling", "program": "dft", "known_error": "We have no test on magnets, and in our tests on 54 other crystals with direct gaps over 1.2 eV, it missed the refractive index measured below the gap by 3% on average."}, "notes": ["In a magnet one shift for all transitions is crude, and those within an ion's own shell, which colour many such crystals, are missing.", "The onsets share the error of HSE06's gap. In our tests on 44 magnetic insulators of 3d metals, HSE06 missed the measured gap, mostly an edge of absorption, by 0.7 eV on average, and was usually too wide.", "The remaining notes are on the crystal's structure and ground state.", "In our tests on oxides of divalent Mn or Ni, the gap in r²SCAN with a U was mostly too narrow, by up to 1.8 eV.", "r²SCAN+U can choose the wrong magnetic order, or give one to a crystal that really has none."], "structure": {"cell": {"a": 4.449, "b": 5.204, "c": 6.704, "alpha": 98.72, "beta": 91.49, "gamma": 114.73}, "sites": [["Li", "1a", 0, 0, 0], ["Li", "1a", 0.1281, 0.2699, 0.4215], ["Li", "1a", 0.4226, 0.863, 0.2958], ["Li", "1a", 0.5796, 0.1521, 0.7072], ["Ni", "1a", 0.3083, 0.6005, 0.8651], ["Si", "1a", 0.7204, 0.4146, 0.1417], ["Si", "1a", 0.8801, 0.7164, 0.5647], ["O", "1a", 0.0538, 0.6701, 0.0839], ["O", "1a", 0.2047, 0.9735, 0.5101], ["O", "1a", 0.4215, 0.3052, 0.9596], ["O", "1a", 0.6057, 0.5627, 0.353], ["O", "1a", 0.7005, 0.834, 0.7406], ["O", "1a", 0.7855, 0.1502, 0.195], ["O", "1a", 0.9644, 0.4627, 0.6315]], "relaxed_in": "r²SCAN+U (U = 2.4 eV on Ni)", "starting_structure": "a calculated one from the Materials Project"}, "values": {"refractive_index_at_long_wavelengths": 1.65, "electronic_permittivity": 2.72, "refractive_index_at_589_nm": 1.67, "refractive_index_at_589_nm_by_polarisation": {"at 37° from b": 1.65, "at 30° from a": 1.67, "at 34° from c": 1.68}, "birefringence_at_long_wavelengths": 0.021, "birefringence_at_589_nm": 0.023, "abbe_number": 54, "onset_of_direct_absorption_at_1_per_μm_eV": 4.78, "onset_above_band_gap_eV": 0.07, "onset_of_direct_absorption_at_10_per_μm_eV": 5.73, "direct_absorption_at_589_nm_per_μm": 0, "efficiency_of_an_ideal_solar_cell_0.5_μm_thick_by_direct_absorption_percent": 0.0}, "ground_state": {"method": "r²SCAN+U", "program": "dft", "energy_above_hull_meV_per_atom": 45, "magnetic_order": "antiferromagnetic"}, "notes_on_the_results": {"notes": ["Every transition is moved up by 1.20 eV, which makes the least direct gap 4.75 eV, as in HSE06. The band gap in HSE06 is 4.71 eV, and without phonons nothing is absorbed between the two.", "The transition across r²SCAN+U's least direct gap is weak: its Kane energy 2|p|²/m is 0.01 eV, as a mean over polarisations. No transition at that point up to 3.0 eV higher has a mean Kane energy of 1 eV.", "Some polarisation reaches 1 per μm at 4.75 eV, and at 5.21 eV all of them do, a spread of 0.46 eV. The first polarisation lies at 17° from b and the last at 37° from c, 56° apart. In between, the strongest absorption falls back to 0.02 per μm, at 5.15 eV.", "Up to 12 eV, the mean ε₂, smoothed by 0.1 eV, has a peak of 0.53 at 6.1 eV.", "The remaining notes are on the crystal's structure and ground state.", "Another structure of this formula, one from the Materials Project in space group Cc, lies 9 meV per atom below the crystal."]}, "run_times": {"this_property": ["HSE06 single point with band energies (28 atoms, 24 k-points, bands at 5 k-points, spin-polarised): 71 s on 16 vCPUs (Intel Xeon).", "r²SCAN+U single point with independent-particle optics (28 atoms, 147 k-points, 158 bands, k·p interpolation between the k-points, spin-polarised): 2.3 min on 16 vCPUs (Intel Xeon).", "r²SCAN+U single point with independent-particle optics (28 atoms, 147 k-points, 1 k-point for the optics, 53 empty bands, spin-polarised): 1.7 min on 16 vCPUs (Intel Xeon).", "Together these used 83 vCPU-minutes."]}}